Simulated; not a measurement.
{"material": "P6₃/mmc AuSn(10-11) on P-3m1 Ni₂In₃(01-11)", "family": "joints between two conductors", "design": {"substrate": "Ni2In3", "film": "AuSn", "fit": 1}, "method": "One abrupt interface between two stoichiometric slabs in vacuum, at 0 K, with the film strained to the substrate. Indices are on the axes of each space group's standard setting. Each crystal was relaxed beforehand in r²SCAN+rVV10 in VASP. The learned potential PET-MAD ranked its faces and endings, and with D3 chose the arrangement, and but for magnetic metals and some other magnets set the film's thinning and inner displacements and each slab's far face, which DFT holds as they are. r²SCAN+rVV10 in our DFT code (PAW, 480 eV, dipole correction) relaxed up to 6 Å on each side of the interface, and the same atoms of each slab alone, for up to three pairs of endings. The values are those of the pair with the highest work of separation less the cost of its two cuts, which is the potential's less what the bare slabs gain in DFT.", "check_against_measurements": {"summary": "The works were compared with published values for 30 pairs. The 6 pairs of solid elements, whose values rest on estimated surface energies, were 0.27 J/m² off (root mean square), but the 24 of a metal on a carbide, nitride or boride, mostly measured as liquid drops and then raised by 28% (the median by which the solid metals' calculated surface energies exceed their liquids' measured surface tensions), were 1.3 J/m² too high on average, and their differences hardly beat predicting none (1.15 against 1.26 J/m²). The work functions of 41 faces, nearly all of elements, were 0.31 eV off, and 0.11 eV too low on average. Works between other compounds, and the distance, are unchecked. About a fifth of the library was added after this comparison: most of its magnets, ordered alloys and semimetals, every crystal of over 24 atoms, and those with Pr, Nd or a noble gas.", "properties": {"work of separation": {"bar": "missed, with an error in a change of 1.18 J/m², against a bar of 0.45 and 1.44 for predicting no change", "least_change_taken_as_resolved": "1.45 J/m²"}, "contact potential": {"bar": "missed, with an error in a change of 0.41 eV, against a bar of 0.30 and 0.82 for predicting no change", "least_change_taken_as_resolved": "0.45 eV"}}}, "warnings": ["Nothing tests how far the two crystals would react in time, or whether this interface could be grown. Other faces, endings or oxygen contents can give very different values."], "substrate": {"formula": "Ni2In3", "space_group": "P-3m1", "lattice_lengths_A": [4.377, 4.377, 5.264], "face": "(01-11)", "cells_in_the_ending": 1, "outer_planes_before_relaxing": "In, Ni at 0.4 Å, In at 1.0 Å, Ni at 1.6 Å", "on_the_relaxed_bare_face": "each element's outermost atom lies at a depth of 0.0 Å for In and 0.4 Å for Ni", "bare_work_function_eV": 4.3}, "film": {"formula": "AuSn", "space_group": "P6_3/mmc", "lattice_lengths_A": [4.334, 4.334, 5.586], "face": "(10-11)", "cells_in_the_ending": 1, "outer_planes_before_relaxing": "Au, AuSn at 1.4 Å, Sn at 1.8 Å", "on_the_relaxed_bare_face": "each element's outermost atom lies at a depth of 0.0 Å for Au and 0.9 Å for Sn", "note": "The lattice lengths are the unstrained crystal's, and the bare levels the strained film's.", "bare_work_function_eV": 4.64}, "fit": "1 cell of AuSn(10-11) on 1 of Ni₂In₃(01-11), with [1-210] along [2-1-10], in 28.4 Å² and 36 atoms; the film is strained by +1.0% and −3.6% in the plane and +2.1% along its normal", "values": {"work_of_separation_J_per_m2": 2.37, "shortest_distance_across_A": 2.61, "contact_potential_eV": 0.34}, "standard_errors": {}, "definitions": {"work_of_separation_J_per_m2": "The energy to part the interface into two relaxed slabs, with the film still strained.", "shortest_distance_across_A": "The shortest distance between an atom of the substrate and one of the film.", "contact_potential_eV": "The film's work function less the substrate's, on the bare faces that join."}, "search": ["the learned potential PET-MAD, with D3's dispersion, relaxed 32 placings of 2 pairs of endings, and has a work of separation of 2.34 J/m² for this one", "Ni₂In₃ ends, before relaxing and in one cell of its face, in In, Ni at 0.4 Å, In at 1.0 Å, Ni at 1.6 Å", "AuSn ends, before relaxing and in one cell of its face, in Au, AuSn at 1.4 Å, Sn at 1.8 Å"], "other_endings": ["in the same DFT with AuSn ending in AuSn, Sn at 0.5 Å, Au at 1.8 Å, which ranks 0.53 J/m² behind: contact potential +0.06 eV and work of separation 1.84 J/m², with a bare work function of 4.36 eV for AuSn and Sn–Ni nearest across (its joined cell's furthest atom, of Au, moved 0.20 Å)"], "bonding": "shortest distance across 2.61 Å (Au–Ni, the film's atom first); contacts within 1.17 times their covalent radii and 0.7 Å of both atoms' shortest: Au–Ni 7.0 per nm² at 2.61–2.64 Å, Sn–Ni 3.5 per nm² at 2.63 Å, Au–In 14.1 per nm² at 2.84–2.90 Å", "structure": {"cell_A": [[4.377, 0.0, 0.0], [2.189, 6.487, 0.0], [0.0, 0.0, 38.4]], "symbols": "In Ni In Ni In In Ni In Ni In In Ni In Ni In In Ni In Ni In Sn Au Sn Au Sn Au Sn Au Sn Au Sn Au Sn Au Sn Au", "substrate_atoms": 20, "positions_from_the_learned_potential_A": [[4.38, 2.96, 7.57], [2.19, 1.47, 8.05], [4.38, 0.02, 8.2], [4.38, 5.31, 9.0], [2.19, 3.69, 9.4], [2.19, 0.9, 10.57], [2.19, 5.79, 10.93], [4.38, 4.42, 11.49], [2.19, 3.08, 12.1], [4.38, 1.44, 12.45], [2.18, 5.2, 13.6], [4.38, 3.56, 13.96], [2.19, 2.2, 14.55], [4.37, 0.84, 15.16], [4.37, 5.69, 15.52], [4.37, 2.95, 16.65], [2.18, 1.3, 16.96], [4.37, 0.03, 17.78], [4.37, 5.07, 18.19], [2.18, 3.53, 18.55], [4.37, 2.11, 30.83], [2.19, 3.99, 30.49], [4.38, 5.56, 30.46], [2.18, 1.48, 29.08], [2.18, 3.87, 27.64], [4.37, 5.64, 27.49], [4.37, 0.95, 27.3], [4.37, 3.35, 25.88], [4.37, 5.79, 24.54], [4.37, 1.06, 24.33], [2.18, 2.85, 24.12], [2.18, 5.31, 22.7], [4.37, 1.25, 21.4], [2.18, 2.97, 21.31], [4.37, 4.79, 20.8], [2.18, 0.82, 19.57]], "relaxed_positions_A": [[4.38, 2.96, 7.57], [2.19, 1.47, 8.05], [4.38, 0.02, 8.2], [4.38, 5.31, 9.0], [2.19, 3.69, 9.4], [2.19, 0.9, 10.57], [2.19, 5.79, 10.93], [4.38, 4.42, 11.49], [2.19, 3.08, 12.1], [4.38, 1.44, 12.45], [2.19, 5.2, 13.61], [4.38, 3.57, 13.96], [2.19, 2.19, 14.55], [4.37, 0.84, 15.17], [4.38, 5.69, 15.56], [4.38, 2.96, 16.66], [2.19, 1.35, 16.96], [4.38, 0.07, 17.82], [4.38, 5.08, 18.21], [2.19, 3.56, 18.56], [4.35, 2.18, 30.83], [2.17, 4.06, 30.49], [4.35, 5.63, 30.46], [2.15, 1.55, 29.08], [2.16, 3.95, 27.64], [4.35, 5.71, 27.49], [4.35, 1.02, 27.3], [4.34, 3.42, 25.87], [4.36, 5.88, 24.52], [4.35, 1.15, 24.29], [2.16, 2.92, 24.15], [2.19, 5.36, 22.7], [4.37, 1.25, 21.31], [2.18, 2.99, 21.34], [4.37, 4.8, 20.82], [2.19, 0.84, 19.55]], "largest_force_eV_per_A": 0.016}, "run_times": ["structure search with the learned potential PET-MAD and D3 (36 atoms): 183 s on 16 vCPUs (AMD EPYC).", "r²SCAN+rVV10 relaxation of a slab in our DFT code, 5 runs (16 to 36 atoms): 31 to 84 s each on 16 vCPUs (AMD EPYC).", "r²SCAN+rVV10 single point of a slab in our DFT code, 5 runs (16 to 36 atoms): 13 to 79 s each on 16 vCPUs (AMD EPYC, Intel Xeon)."]}